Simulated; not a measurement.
{"film": "Al3Ta", "face": "Al₃Ta(110)", "precursor": "TaCp(CO)4", "co_reactants": ["Al(CH3CH(CH2)CH3)3"], "abbreviations": {"CH3CH(CH2)CH3": "isobutyl, C4H9", "CpH": "cyclopentadiene, C5H6", "Cp": "cyclopentadienyl, C5H5"}, "about": "A calculated cycle of thermal atomic layer deposition (ALD), in growth on one face of the film itself, so it says nothing of nucleation on another material. Its values are calculated, and use a measurement only where they say so. The precursor and the process may never have been tried, and volatility wasn't calculated. * marks an adsorbed species, (g) a gas and (s) a solid. Formulas show which atoms are joined, and no multiple bonds.", "caveat": "In rev-vdW-DF2's tests of this slab with Cl, CO and an adatom, a finer k-mesh than the energies' moved an energy of adsorption by up to 0.01 eV (0.7%), a wider cell (where the site was the same) by 0.01 eV (0.6%), and more held layers by 0.04 eV (2.3%), where the percentages are of those energies' mean size.", "series": ["Thermal ALD on Al₃Ta(110) with Al(CH3CH(CH2)CH3)3, in which the metal's precursor changes", "Thermal ALD on Al₃Ta(110) from TaCp(CO)4, in which the co-reactant changes", "Thermal ALD from TaCp(CO)4 and Al(CH3CH(CH2)CH3)3, in which the film or its face changes"], "conditions": "TaCp(CO)4 at 10 Pa for 2 s, then Al(CH3CH(CH2)CH3)3 at 100 Pa for 10 s, each followed by 5 s in vacuum.", "method": {"slab": "The slab was cut from the crystal at rev-vdW-DF2's lattice (a = 3.846, c = 8.550 Å), and is 8.1 Å thick, with its lowest 57% of atoms held and Al outermost. In rev-vdW-DF2 it had the lowest surface energy of 23 endings of 9 low-index faces that aren't polar, each in its smallest cell, at chemical potentials midway between those of the film's equilibria with its two neighbouring solids.", "dft": "Plane-wave PAW DFT in our DFT code. Each adsorbed fragment and each step was calculated alone on a slab about 11 to 14 Å wide. Learned potentials proposed poses and paths, and rev-vdW-DF2 gave the structures and the adsorbates' harmonic vibrations. r²SCAN+rVV10, optB88-vdW and RPBE are single points on those. optB88-vdW is close kin to rev-vdW-DF2, so their agreement shows little. RPBE has no dispersion, and can leave a molecule unbound on those structures, which acts as a false barrier to its landing, so its kinetics means little for bulky precursors.", "network": "The steps were listed by rule: the loss of each ligand, the scissions of small fragments, chosen transfers of H and of ligands, and the ways to volatile products. A step outside that list may be faster. A metal complex or silane that any of our cycles doses is taken only in the pose in which it lands, even where a step makes it on the face. Some have a form that is lower by 0.2 to about 2 eV, so such a step can be far too slow. A larger ligand breaks down only by the one or two routes that a rough search with the learned potential PET-MAD found easiest, and takes H in one order. That choice matters: for one Ru precursor, adding other cycles' carbon fragments cut the growth 7 to 600 times, and the precursor's own deposition thousands of times. The co-reactant by itself runs on all this cycle's steps, which depend on the precursor's ligands, so its own deposit, and whether growth counts as self-limited, can differ greatly between cycles on one face.", "rates": "Harmonic transition-state theory, on the adsorbates' own modes less a saddle's lowest, with those under 50 cm⁻¹ raised to that, and ideal gases with their full entropy. There's no tunnelling, and equivalent paths count once. Diffusion and a molecule's landing in its adsorbed state are assumed to have no barrier. An atom joins or leaves a solid, with no barrier, as a bare adatom. On a flat face a lone one usually lies well above the solid, so the last ligand may leave more easily at a real step or island. A metal atom can also do so with one of the face's O, as at a kink, and in a further run with one halogen. Either can give etching, which may or may not be real. Where DFT's layers of a compound film's own elements, or of Al or Zn, gather into islands, atoms also pass straight between those and the solids, which can speed etching as well as growth, though a step's values are a lone adatom's. Other atoms first have to leave theirs.", "simulation": "Our own mean-field rate equations, with 15 sites a nm² and nothing fitted to measurements, ran from the clean face for up to 100 cycles. Residues can go on building up for thousands, so even a growth that isn't marked as still changing may later fall, or stop. By-products never return, one with a metal, Si or B but no C or H leaves no faster than its vapour pressure in that functional allows (where it isn't also a reactant, and the calculated solids and 100 Pa of O2 can make it up; RPBE's is often many powers of ten above the others', and can give false etching), and the face keeps its structure. In a cycle, residues stay on top and block the face, and a solid that their chemical potentials favour is only noted. The precursor was also run by itself, on the steps that all its cycles on this face share, and once more with its metal's carbides, nitrides, oxides and phosphides free to grow and one atomic layer of the film within reach. Any carbon of its own can also become graphite, with no barrier, in a third such run, and in no other. In those three its own O, and its N except on a nitride, are crowded as its other fragments are. No other solid has a surface of its own, so the model can miss the growth of an oxide that ends a real window. The cycles ended sooner only where they repeated exactly, or were very slow to integrate. Any others are marked as still changing if their deposit varied by over 5% plus 0.005 atoms a nm² in the last 30, unless they swing. A swing's mean can depend on the time steps. The metal and each calculated compound of the film's two elements can grow, with no barrier to nucleation or to mixing, though a bare metal atom reaches a compound only through its pure solid, and one atomic layer of the earlier film can react in each cycle, or in the whole of a reactant's run by itself. Many windows rest on that depth. Bare foreign adatoms that are under 1e-20 a site name no solid, unless the face also holds islands of them, or bare carbon chains.", "crowding": "A fragment's binding weakens as in DFT's layers of it, or of one with the same two or more atoms other than H, and steeply beyond the densest, which a small cell can make too sharp for a large ligand. Any other, and NH3, is raised by the layer's spreading pressure times its van der Waals footprint, and if it's volatile by at most its binding. Any attraction in DFT's layers is left out, unless single atoms gather into islands. A gas with a calculated vapour pressure counts as volatile above 1e-4 Pa, a sharp switch that can itself start or stop the growth. Only this cycle's own layers lend their curves, so another cycle on this face may crowd the same fragment differently. A molecule that may lie on top of the layer takes almost no room, so one that evaporates slowly can pile up past a layer. A metal complex's saddle is raised as its reactants are, and any other by the mean of its two sides. There are no hydrogen bonds between unlike species, so NH3 and H2O are hindered too much. In 5678 of our rev-vdW-DF2 calculations of a fragment or a saddle in a layer of another, made after this rule was chosen, the mean rise was 0.52 eV, and 0.80 eV by this rule, whose mean error was 0.50 eV (77% of the rises' mean size). 40% of those layers were of O, CO, Cl or F, and 75% on pure metals. A full layer can jam, since a step's products need their whole size in it, which can give a false lack of growth. Growth can be very sensitive to those sizes: making one residue 7% smaller cut one cycle's a hundredfold, and giving fragments that differ only in H their own sizes, in place of one, moved some onsets by over 200 K, in several functionals alike. The model also assumes that H crowds only H, that bare metal atoms crowd only each other, that a co-reactant's own O, N, halogen, Si, B, Al or Zn species crowd only each other (but for O beside a halide or oxide precursor), and that all the rest crowd each other. In DFT's layers those groups do crowd each other. The assumption stands in for a real layer's defects and for reactions on top of it, so the groups' amounts can add up to more than a real face holds. One further run has a single group. Where a layer was calculated in two cells, and its lone fragment binds more strongly in the wider one than in the narrower, that gain is left out, as is any smaller repulsion."}, "checks_against_measurements": ["This model missed our pass mark against published processes (70% of each outcome right, and temperatures within 50 K, better than guessing their median and 75% in order). So did an earlier version, whose cases guided its changes. It ran at its own doses, on flat faces, and is fitted to no case, but wasn't built blind to any. Growth counted, self-limited or not, at any temperature that the paper tried, unless one foreign solid stayed favoured. The figures are rev-vdW-DF2's. Its new cases are too few for a pass. Of 6 processes that grew the metal, it grew it in 3, but all of those are just old cases with one more dose. In 6 that grew an oxide or a nitride, it grew no metal, but nothing else either. For 7 precursors, its temperatures of decomposition were a mean 219 K from the published ones (42% of the absolute temperature; +162 K with its sign), or 120 K (23%; +40 K) if their carbon can become graphite, against 85 K for guessing their median. Many of the published ones are only upper bounds, and one is disputed. On the old cases, which are no test of the changes, it grew the metal in 19 of the 24 that did (RPBE in 4, and rev-vdW-DF2 in 2 if every adsorbate crowds every other), and wrongly in 3 of the 11 that didn't. It was off by 78 K (16%; +58 K) in 18 lowest reported temperatures of growth, against 47 K for guessing, and by 267 K (50%; +255 K) in 8 of decomposition, or 126 K (24%; +37 K) with graphite, against 86 K. Temperatures outside 50 to 650 °C count as those ends, and without graphite 9 of the 15 precursors didn't decompose below 650 °C. Most of the processes that grew the metal burn the ligands of Ru, Rh or Ir, and none confirms the model's growth from a chloride, or of a silicide or an aluminide.", "Against the tabulated enthalpies of 26 whole reactions of 12 precursors (halides, carbonyls and RuO₄), for each molecule of precursor, the mean absolute error was 1.57 eV (47% of the mean size) in rev-vdW-DF2, 1.59 (47%) in r²SCAN+rVV10, 1.94 (57%) in optB88-vdW and 1.76 (52%) in RPBE. Every one was too far uphill in every method, so the methods' spread doesn't show this error. VASP repeated three of them in all but RPBE, and was a further 0.05 to 0.36 eV uphill (2% to 13% of the error). In rev-vdW-DF2, 93 differences between them of over 0.3 eV (5.1 on average) were 15% off, and 95% had the right sign. So rev-vdW-DF2 missed our pass mark (0.5 eV and 15%). For 3 that burn two precursors' ligands, the mean absolute error was 5.53 eV (8.9% of the mean size) in rev-vdW-DF2, 4.46 (7.1%) in r²SCAN+rVV10, 5.67 (9.1%) in optB88-vdW and 4.88 (7.8%) in RPBE. So rev-vdW-DF2 missed our pass mark (the same).", "Against 15 barriers of small molecules on Ru, Rh, Ir and NiAl, derived from measurements (three are those of functionals that match molecular beams, one of them RPBE), the mean absolute error was 0.41 eV (46% of the mean size) in rev-vdW-DF2, 0.50 (55%) in r²SCAN+rVV10, 0.35 (39%) in optB88-vdW and 0.16 (18%) in RPBE. On average rev-vdW-DF2 put the 7 from the gas 0.56 eV (77%) too low, the 5 splittings on the surface 0.29 eV (31%) too low and the 3 recombinations 0.28 eV (22%) too high. In rev-vdW-DF2, 29 differences between them of over 0.2 eV (0.87 on average) were 58% off, and 86% had the right sign. So rev-vdW-DF2 missed our pass mark (0.2 eV and 25%, with differences under 50% off and 85% right in sign). RPBE met it. Trends between faces are barely tested. No measured case had a halogen, a precursor or a large ligand, or was on Mo or a silicide.", "Against 9 binding energies of H, O and small molecules on Ru, Rh and Ir, derived from measurements, the mean absolute error was 0.33 eV (29% of the mean size) in rev-vdW-DF2, 0.49 (43%) in r²SCAN+rVV10, 0.33 (29%) in optB88-vdW and 0.29 (25%) in RPBE. In rev-vdW-DF2, all of them were too strong. RPBE's error is mostly that of NH₃ and two alkanes, which it binds too weakly or not at all. In rev-vdW-DF2, 7 differences between them of over 0.2 eV (0.61 on average) were 25% off, and 100% had the right sign. So rev-vdW-DF2 missed our pass mark (0.2 eV and 25%, with differences under 50% off and 85% right in sign). Trends between faces are barely tested. No measured case had a halogen, a precursor or a large ligand, or was on Mo or a compound."], "this_network": {"fragments": 86, "steps": {"with a saddle": 113, "with no saddle on their lowest proposed path": 1, "with an estimated top": 6, "dropped, since a fragment of theirs falls apart by itself": 1}, "layers": 15}, "how_steps_are_given": "Each functional's list is the reaction energy and the barrier (electronic, in eV), and log10 of the rate constant per second at 200, 300 and 400 °C. All are for the bare face, and count from reactants that lie apart, so crowding changes them. A rate is the constant times each reactant's coverage, and a landing's is for one site at its dose's pressure. The bonds and the prefactor are rev-vdW-DF2's, and the prefactor goes with the electronic barrier at 300 °C. The lists of fastest steps rank only scissions, chosen transfers and desorption, and not additions or most other reverse steps, which may be faster.", "cycle": {"simulation": "rev-vdW-DF2's at 400 °C", "outcome": "the cycles deposit an excess of the co-reactant's metal; the co-reactant by itself, from the clean face, goes on depositing its own metal", "route": "A closed route for one unit of film, which doesn't run at any useful rate. It's pieced together from the commonest steps in any of that simulation's cycles, with a preference for taking up a co-reactant and for ordinary by-products.", "net": {"reaction": "3 Al(CH3CH(CH2)CH3)3(g) + TaCp(CO)4(g) → Al3Ta(s) + CpH(g) + 4 CH3CH(CH3)CH3(g) + 5 CH3C(CH2)CH3(g) + 4 CO(g)", "electronic energy, and free energy at 200, 300 and 400 °C with each gas at 1 bar, in eV": {"rev-vdW-DF2": [3.4, -4.17, -5.63, -7.07], "r²SCAN+rVV10": [3.57, -4.0, -5.46, -6.9], "optB88-vdW": [3.92, -3.64, -5.11, -6.55], "RPBE": [1.02, -6.54, -8.0, -9.44]}, "agreement": "The functionals agree on the sign at 300 °C, where they differ by up to 2.89 eV, or 48% of its mean size.", "by_other_methods": {"about": "Enthalpy at 298 K, partly from measurement. The gases and the solid's free atoms are in each method, in Gaussians, with rev-vdW-DF2's vibrations. The atoms condense by their elements' measured enthalpies of sublimation (CRC Handbook, 2000), and a compound forms from its elements in rev-vdW-DF2. It has no spin–orbit coupling, whose lowering of a heavy atom would put deposition further downhill. No rate or simulation uses it. Against the tabulated enthalpies of 12 reductions of gaseous halides and oxides by H₂, the mean absolute error was 0.46 eV (20% of the mean size) in ωB97M-V, 0.55 (23%) in ωB97M(2) and 0.35 (15%) in CCSD(T). So ωB97M-V missed our pass mark (0.5 eV and 15%). On the 26 reactions by which the slabs' methods were checked, the mean absolute error was 0.72 eV (21% of the mean size) in ωB97M-V, 0.85 (25%) in ωB97M(2) and 0.32 (9.4%) in CCSD(T). On the 3 that burn ligands, the mean absolute error was 1.68 eV (2.7% of the mean size) in ωB97M-V, 1.68 (2.7%) in ωB97M(2) and 0.32 (2.1%) in CCSD(T) (on the 1 that gave a value). No scored case had Rh or Ir.", "enthalpy_at_25_°C_eV": {"CCSD(T)": 1.83, "ωB97M-V": 1.96, "ωB97M(2)": 2.73}}}, "doses": [{"dose": "TaCp(CO)4", "sum": "TaCp(CO)4(g) + Ta(Cp)* + 3 Al* → Al3Ta(s) + Ta(cyclo[CCHCHCHCH])* + CpH(g) + 4 CO(g)", "steps": [{"step": "TaCp(CO)4(g) → TaCp(CO)4*", "rev-vdW-DF2": [-0.85, 0.0, 3.6, 3.6, 3.6], "r²SCAN+rVV10": [-0.93, 0.0, 3.6, 3.6, 3.6], "optB88-vdW": [-0.89, 0.0, 3.6, 3.6, 3.6], "RPBE": [1.12, 1.12, -14.2, -12.0, -10.4]}, {"step": "TaCp(CO)4* → Ta(CO)4* + (Cp)*", "rev-vdW-DF2": [-1.1, 0.75, 6.0, 7.3, 8.3], "r²SCAN+rVV10": [-1.06, 0.91, 4.3, 5.9, 7.1], "optB88-vdW": [-1.07, 0.64, 7.3, 8.3, 9.1], "RPBE": [-1.45, 0.57, 8.0, 9.0, 9.6], "bonds_at_the_saddle": "Ta–C 2.61 Å", "log10_prefactor": 13.9}, {"step": "Ta(CO)4* → Ta(CO)3* + CO*", "rev-vdW-DF2": [0.18, 0.49, 7.9, 8.9, 9.5], "r²SCAN+rVV10": [0.28, 0.59, 6.8, 8.0, 8.7], "optB88-vdW": [0.18, 0.49, 7.9, 8.8, 9.5], "RPBE": [-0.08, 0.38, 9.1, 9.8, 10.4], "bonds_at_the_saddle": "Ta–C 2.32 Å", "log10_prefactor": 13.1}, {"step": "Ta(Cp)* → Ta(cyclo[CCHCHCHCH])* + H*", "rev-vdW-DF2": [0.81, 1.74, -4.2, -1.2, 0.8], "r²SCAN+rVV10": [0.97, 1.92, -6.0, -2.8, -0.5], "optB88-vdW": [0.79, 1.8, -4.7, -1.7, 0.4], "RPBE": [1.0, 1.95, -6.4, -3.0, -0.7], "bonds_at_the_saddle": "C–H 1.58 Å", "log10_prefactor": 14.1}, {"step": "Ta(CO)3* → Ta(CO)2* + CO*", "rev-vdW-DF2": [0.88, 1.48, -2.8, -0.1, 1.8], "r²SCAN+rVV10": [1.07, 1.56, -3.7, -0.8, 1.2], "optB88-vdW": [0.9, 1.52, -3.2, -0.4, 1.5], "RPBE": [1.03, 1.57, -3.8, -0.9, 1.1], "bonds_at_the_saddle": "Ta–C 3.12 Å", "log10_prefactor": 12.9}, {"step": "(Cp)* + H* → CpH*", "rev-vdW-DF2": [0.12, 0.69, 5.7, 7.0, 7.9], "r²SCAN+rVV10": [0.15, 0.69, 5.8, 7.0, 7.9], "optB88-vdW": [0.12, 0.79, 4.7, 6.1, 7.1], "RPBE": [0.13, 0.79, 4.7, 6.1, 7.2], "bonds_at_the_saddle": "C–H 1.41 Å", "log10_prefactor": 13.1}, {"step": "CpH* → CpH(g)", "rev-vdW-DF2": [0.91, 0.91, 8.3, 9.8, 10.9], "r²SCAN+rVV10": [0.89, 0.89, 8.5, 10.0, 11.0], "optB88-vdW": [0.96, 0.96, 7.7, 9.4, 10.5], "RPBE": [0.06, 0.06, 13.0, 13.1, 13.1], "log10_prefactor": 17.8}, {"step": "Ta(CO)2* → Ta(CO)* + CO*", "rev-vdW-DF2": [0.92, 1.43, -2.5, 0.2, 2.0], "r²SCAN+rVV10": [1.0, 1.53, -3.5, -0.7, 1.3], "optB88-vdW": [0.98, 1.43, -2.4, 0.2, 2.1], "RPBE": [1.22, 1.44, -2.5, 0.1, 2.0], "bonds_at_the_saddle": "Ta–C 3.31 Å", "log10_prefactor": 12.8}, {"step": "Ta(CO)* → Ta* + CO*", "rev-vdW-DF2": [1.26, 1.64, -3.4, -0.3, 1.8], "r²SCAN+rVV10": [1.44, 1.82, -5.3, -1.9, 0.5], "optB88-vdW": [1.28, 1.6, -3.0, 0.0, 2.1], "RPBE": [1.19, 1.45, -1.3, 1.4, 3.3], "bonds_at_the_saddle": "Ta–C 3.27 Å", "log10_prefactor": 14.1}, {"step": "CO* → CO(g)", "times": "4", "rev-vdW-DF2": [0.96, 0.96, 6.3, 7.9, 9.0], "r²SCAN+rVV10": [0.94, 0.94, 6.5, 8.1, 9.2], "optB88-vdW": [0.9, 0.9, 6.9, 8.4, 9.5], "RPBE": [0.51, 0.51, 11.1, 11.9, 12.4], "log10_prefactor": 16.4}, {"step": "Ta* → Ta(s)", "reaction_energy_eV": {"rev-vdW-DF2": -2.2, "r²SCAN+rVV10": -2.41, "optB88-vdW": -2.14, "RPBE": -2.03}}, {"step": "2 Ta(s) + Al* → Ta2Al(s)", "times": "1/2", "reaction_energy_eV": {"rev-vdW-DF2": -0.96, "r²SCAN+rVV10": -1.23, "optB88-vdW": -0.92, "RPBE": -1.01}}, {"step": "1/5 Ta2Al(s) + Al* → 2/5 Al3Ta(s)", "times": "5/2", "reaction_energy_eV": {"rev-vdW-DF2": -0.61, "r²SCAN+rVV10": -0.75, "optB88-vdW": -0.59, "RPBE": -0.6}}]}, {"dose": "Al(CH3CH(CH2)CH3)3", "sum": "3 Al(CH3CH(CH2)CH3)3(g) + Ta(cyclo[CCHCHCHCH])* → Ta(Cp)* + 3 Al* + 4 CH3CH(CH3)CH3(g) + 5 CH3C(CH2)CH3(g)", "steps": [{"step": "Al(CH3CH(CH2)CH3)3(g) → Al(CH3CH(CH2)CH3)3*", "times": "3", "rev-vdW-DF2": [-1.21, 0.0, 4.8, 4.7, 4.7], "r²SCAN+rVV10": [-1.31, 0.0, 4.8, 4.7, 4.7], "optB88-vdW": [-1.28, 0.0, 4.8, 4.7, 4.7], "RPBE": [0.48, 0.48, -7.2, -6.1, -5.3]}, {"step": "Al(CH3CH(CH2)CH3)3* → Al(CH3CH(CH2)CH3)2* + CH3CH(CH2)CH3*", "times": "3", "rev-vdW-DF2": [-0.28, 0.03, 12.2, 12.3, 12.3], "r²SCAN+rVV10": [-0.19, 0.04, 12.1, 12.2, 12.2], "optB88-vdW": [-0.27, 0.03, 12.2, 12.2, 12.3], "RPBE": [-0.38, 0.04, 12.1, 12.1, 12.2], "bonds_at_the_saddle": "Al–C 2.57 Å", "log10_prefactor": 12.5}, {"step": "Al(CH3CH(CH2)CH3)2* → Al(CH3CH(CH2)CH3)* + CH3CH(CH2)CH3*", "times": "3", "note": "Its top isn't a converged saddle, but is held where a learned potential's was.", "rev-vdW-DF2": [0.21, 0.22, 9.9, 10.4, 10.7], "r²SCAN+rVV10": [0.28, 0.28, 9.9, 10.3, 10.6], "optB88-vdW": [0.22, 0.22, 9.9, 10.4, 10.7], "RPBE": [-0.09, 0.0, 13.0, 13.0, 12.9], "log10_prefactor": 12.3}, {"step": "Al(CH3CH(CH2)CH3)* → Al* + CH3CH(CH2)CH3*", "times": "3", "rev-vdW-DF2": [-0.05, 0.61, 6.3, 7.4, 8.2], "r²SCAN+rVV10": [0.07, 0.7, 5.4, 6.6, 7.5], "optB88-vdW": [-0.08, 0.63, 6.1, 7.3, 8.1], "RPBE": [-0.05, 0.59, 6.5, 7.6, 8.4], "bonds_at_the_saddle": "Al–C 2.15 Å", "log10_prefactor": 12.8}, {"step": "CH3CH(CH2)CH3* → CH3C(CH2)CH3* + H*", "times": "5", "rev-vdW-DF2": [0.73, 0.95, 4.2, 5.8, 6.9], "r²SCAN+rVV10": [0.74, 1.0, 3.7, 5.4, 6.6], "optB88-vdW": [0.73, 0.94, 4.3, 5.9, 7.0], "RPBE": [0.8, 1.02, 3.5, 5.2, 6.4], "bonds_at_the_saddle": "C–H 2.03 Å", "log10_prefactor": 14.2}, {"step": "Ta(cyclo[CCHCHCHCH])* + H* → Ta(Cp)*", "rev-vdW-DF2": [-0.81, 0.94, 3.4, 5.2, 6.4], "r²SCAN+rVV10": [-0.97, 0.95, 3.3, 5.0, 6.3], "optB88-vdW": [-0.79, 1.01, 2.6, 4.5, 5.8], "RPBE": [-1.0, 0.95, 3.3, 5.0, 6.3], "bonds_at_the_saddle": "C–H 1.58 Å", "log10_prefactor": 13.4}, {"step": "CH3CH(CH2)CH3* + H* → CH3CH(CH3)CH3*", "times": "4", "rev-vdW-DF2": [-0.6, 1.07, 1.8, 3.7, 5.1], "r²SCAN+rVV10": [-0.68, 1.06, 1.8, 3.8, 5.2], "optB88-vdW": [-0.57, 1.14, 1.0, 3.1, 4.6], "RPBE": [-0.73, 1.09, 1.5, 3.5, 5.0], "bonds_at_the_saddle": "C–H 1.67 Å", "log10_prefactor": 13.1}, {"step": "CH3CH(CH3)CH3* → CH3CH(CH3)CH3(g)", "times": "4", "rev-vdW-DF2": [0.36, 0.36, 11.9, 12.4, 12.7], "r²SCAN+rVV10": [0.35, 0.35, 12.0, 12.4, 12.7], "optB88-vdW": [0.44, 0.44, 11.1, 11.7, 12.1], "RPBE": [-0.16, 0.0, 13.0, 13.1, 13.1], "log10_prefactor": 15.5}, {"step": "CH3C(CH2)CH3* → CH3C(CH2)CH3(g)", "times": "5", "rev-vdW-DF2": [0.55, 0.55, 10.7, 11.5, 12.1], "r²SCAN+rVV10": [0.59, 0.59, 10.3, 11.2, 11.8], "optB88-vdW": [0.6, 0.6, 10.1, 11.1, 11.7], "RPBE": [-0.1, 0.0, 13.0, 13.1, 13.1], "log10_prefactor": 16.4}]}]}, "competing_reactions": {"fastest_steps_of_each_reactant_and_ligand": {"TaCp(CO)4*": [{"step": "TaCp(CO)4* → TaCp(CO)4(g)", "rev-vdW-DF2": [0.85, 0.85, 9.7, 11.2, 12.3], "r²SCAN+rVV10": [0.93, 0.93, 8.9, 10.6, 11.7], "optB88-vdW": [0.89, 0.89, 9.3, 10.9, 12.0], "RPBE": [-1.12, 0.0, 13.0, 13.1, 13.1], "log10_prefactor": 18.7}, {"step": "TaCp(CO)4* → TaCp(CO)3* + CO*", "rev-vdW-DF2": [-1.1, 0.27, 8.8, 9.3, 9.6], "r²SCAN+rVV10": [-1.11, 0.28, 8.7, 9.2, 9.5], "optB88-vdW": [-1.07, 0.21, 9.4, 9.8, 10.0], "RPBE": [-1.16, 0.24, 9.1, 9.5, 9.8], "bonds_at_the_saddle": "Ta–C 3.09 Å", "log10_prefactor": 11.7}, {"step": "TaCp(CO)4* → Ta(CO)4* + (Cp)*", "values": "as above"}], "Al(CH3CH(CH2)CH3)3*": [{"step": "Al(CH3CH(CH2)CH3)3* → Al(CH3CH(CH2)CH3)2* + CH3CH(CH2)CH3*", "values": "as above"}, {"step": "Al(CH3CH(CH2)CH3)3* → Al(CH3CH(CH2)CH3)3(g)", "rev-vdW-DF2": [1.21, 1.21, 6.9, 9.0, 10.5], "r²SCAN+rVV10": [1.31, 1.31, 5.9, 8.1, 9.7], "optB88-vdW": [1.28, 1.28, 6.2, 8.4, 9.9], "RPBE": [-0.48, 0.0, 13.0, 13.1, 13.1], "log10_prefactor": 19.6}], "(Cp)*": [{"step": "(Cp)* → cyclo[CCHCHCHCH]* + H*", "rev-vdW-DF2": [0.9, 1.55, -2.2, 0.4, 2.2], "r²SCAN+rVV10": [0.96, 1.54, -2.1, 0.5, 2.3], "optB88-vdW": [0.85, 1.66, -3.4, -0.6, 1.4], "RPBE": [0.92, 1.75, -4.3, -1.4, 0.7], "bonds_at_the_saddle": "C–H 1.59 Å", "log10_prefactor": 14.0}], "CO*": [{"step": "CO* → CO(g)", "values": "as above"}, {"step": "CO* → C* + O*", "rev-vdW-DF2": [-0.78, 0.78, 4.2, 5.5, 6.5], "r²SCAN+rVV10": [-0.87, 0.84, 3.4, 4.9, 6.0], "optB88-vdW": [-0.95, 0.67, 5.3, 6.5, 7.3], "RPBE": [-0.39, 1.1, 0.7, 2.7, 4.0], "bonds_at_the_saddle": "C–O 1.84 Å", "log10_prefactor": 12.3}], "CH3CH(CH2)CH3*": [{"step": "CH3CH(CH2)CH3* → CH3C(CH2)CH3* + H*", "values": "as above"}]}, "the_precursor_alone": {"about": "One dose and purge of the precursor on the clean face at 400 °C, in rev-vdW-DF2's simulation.", "gases_given_off_less_taken_up_per_nm2": {"CO(g)": 12, "TaCp(CO)4(g)": -2.9, "H2(g)": 0.4, "CpH(g)": 0.028}, "left_on_each_nm2": {"Ta(Cp)*": 2.0, "Ta(cyclo[CCHCHCHCH])*": 0.84, "Al*": 0.29}, "one_of_its_routes": "TaCp(CO)4(g) → Ta(Cp)* + 4 CO(g)", "steps": [{"step": "TaCp(CO)4(g) → TaCp(CO)4*", "values": "as above"}, {"step": "TaCp(CO)4* → TaCp(CO)3* + CO*", "values": "as above"}, {"step": "TaCp(CO)3* → TaCp(CO)2* + CO*", "rev-vdW-DF2": [-0.15, 1.15, 1.1, 3.2, 4.7], "r²SCAN+rVV10": [-0.13, 1.31, -0.6, 1.9, 3.6], "optB88-vdW": [-0.07, 1.18, 0.8, 3.0, 4.6], "RPBE": [-0.27, 0.95, 3.3, 5.0, 6.3], "bonds_at_the_saddle": "Ta–C 2.27 Å", "log10_prefactor": 13.4}, {"step": "TaCp(CO)2* → TaCp(CO)* + CO*", "rev-vdW-DF2": [0.16, 0.55, 7.2, 8.2, 8.9], "r²SCAN+rVV10": [0.23, 0.57, 6.9, 8.0, 8.7], "optB88-vdW": [0.23, 0.6, 6.7, 7.8, 8.5], "RPBE": [0.3, 0.73, 5.3, 6.6, 7.6], "bonds_at_the_saddle": "Ta–C 2.52 Å", "log10_prefactor": 13.0}, {"step": "TaCp(CO)* → Ta(Cp)* + CO*", "rev-vdW-DF2": [1.15, 1.67, -4.4, -1.3, 0.9], "r²SCAN+rVV10": [1.24, 1.86, -6.3, -2.9, -0.4], "optB88-vdW": [1.17, 1.68, -4.4, -1.3, 0.9], "RPBE": [0.85, 1.67, -4.3, -1.2, 1.0], "bonds_at_the_saddle": "Ta–O 2.76 Å", "log10_prefactor": 13.5}, {"step": "CO* → CO(g)", "times": "4", "values": "as above"}]}, "by_thermodynamics": {"about": "Each reactant's most favourable overall reaction by itself or with the film, whatever its rate, among the calculated solids and this network's gases, by rev-vdW-DF2's free energy at 300 °C.", "TaCp(CO)4": {"reaction": "40/13 Al3Ta(s) + TaCp(CO)4(g) → 4/3 Al2O3(s) + 1.641 Al4C3(s) + 53/13 TaC(s) + 5/2 H2(g)", "electronic energy, and free energy at 200, 300 and 400 °C with each gas at 1 bar, in eV": {"rev-vdW-DF2": [-19.37, -19.75, -19.68, -19.61], "r²SCAN+rVV10": [-20.83, -21.21, -21.14, -21.07], "optB88-vdW": [-20.74, -21.12, -21.04, -20.98], "RPBE": [-13.21, -13.59, -13.51, -13.45]}, "agreement": "The functionals agree on the sign at 300 °C, where they differ by up to 7.63 eV, or 40% of its mean size."}, "Al(CH3CH(CH2)CH3)3": {"reaction": "45/13 Al3Ta(s) + Al(CH3CH(CH2)CH3)3(g) → 37/13 Al4C3(s) + 45/13 TaC(s) + 27/2 H2(g)", "electronic energy, and free energy at 200, 300 and 400 °C with each gas at 1 bar, in eV": {"rev-vdW-DF2": [0.26, -9.43, -10.81, -12.23], "r²SCAN+rVV10": [0.75, -8.94, -10.32, -11.74], "optB88-vdW": [-1.05, -10.74, -12.12, -13.54], "RPBE": [4.49, -5.2, -6.59, -8.01]}, "agreement": "The functionals agree on the sign at 300 °C, where they differ by up to 5.53 eV, or 56% of its mean size."}}, "decomposition_in_the_gas": {"method": "Single points in Gaussian bases in our DFT code, on PBE0-D3(BJ) structures, for the single steps that a search with the learned potential OrbMol-v2 found likeliest. Saddles have transition-state theory's rates, and bonds that break without one a ceiling, from rejoining at every collision. The rates are for 10 Pa of the vapour in 100 Pa of N2, and are forward ones alone, so less is lost where the products rejoin. Surfaces, chains and routes of several steps aren't counted, and can be far faster. Against 5 measured rates of silanes' and aluminium alkyls' eliminations at high pressure, the rates were off by a mean factor of 18.1 in ωB97M-V, 19.8 in PBE0-D3(BJ) and 86.0 in r²SCAN-D4. As free-energy barriers, in ωB97M-V, 8 differences between them of over 0.2 eV (0.68 on average) were 29% off, and 100% had the right sign. So ωB97M-V missed our pass mark (tenfold, with differences under 50% off and 85% right in sign). No transition metal's rate was checked, nor the slowing at low pressure. These rates aren't in the simulation.", "TaCp(CO)4": {"fastest_at_400_°C": "TaCp(CO)4 → TaCp(CO)3 + CO", "doubts": ["Some of these results are doubtful; see the notes after them."], "log10 of a ceiling on the calculated channels' forward rate per second at 200, 300 and 400 °C": {"ωB97M-V": [-0.8, 2.6, 4.9], "PBE0-D3(BJ)": [-5.3, -1.1, 1.8], "r²SCAN-D4": [-6.6, -2.2, 0.9], "ωB97M(2)": [-4.7, -0.6, 2.2], "CCSD(T)": [-3.4, 0.5, 3.1]}, "notes_on_the_results": {"doubts": ["The fastest channel, TaCp(CO)4 → TaCp(CO)3 + CO, needs a change of spin, so its real rate may be lower by many powers of ten."]}}, "Al(CH3CH(CH2)CH3)3": {"fastest_at_400_°C": "Al(CH3CH(CH2)CH3)3 → AlH(CH3CH(CH2)CH3)2 + CH3C(CH2)CH3", "doubts": ["Some of these results are doubtful; see the notes after them."], "log10 of the calculated channels' forward rate per second at 200, 300 and 400 °C": {"ωB97M-V": [1.4, 3.6, 5.1], "PBE0-D3(BJ)": [2.2, 4.3, 5.7], "r²SCAN-D4": [3.6, 5.4, 6.4], "ωB97M(2)": [1.1, 3.3, 4.9], "CCSD(T)": [1.1, 3.3, 4.9]}, "notes_on_the_results": {"doubts": ["This molecule is one of the check's. At 140 °C and high pressure, ωB97M-V's rate for single molecules is 280 times too fast."]}}}}, "simulated_growth": {"about": "Simulated every 25 °C. Growth is the metal's atoms a nm² in the last cycle, and counts from 0.15. It's unlimited, as in chemical vapour deposition, if it's over 30 or if a dose of the precursor by itself still deposits over a quarter as much after 200 to 1,900 s of it, on the shared steps, which lack any traps or routes that this cycle's add. That deposit may then still be changing, by tenfold or more. What one reactant deposits otherwise is named at about that share, and etching is a net loss of the metal. Such rates assume an endless supply of gas. Self-limited growth needn't be saturated, since the cycle may clear the residues that stop a reactant by itself. A window is where growth is self-limited, the metal's share of the deposit is within 9 at.% of the film's, the precursor doesn't go on depositing with its residues, and no foreign solid is named. One is named only if it's favoured at the end of every dose (in unlimited growth, of the precursor's), among the elements and the incomplete set of compounds, nearly all binary, that were calculated. The face also has to hold over one atom a nm² of each of its foreign elements, even if only in whole ligands, so a solid may be favoured within a window too. Of several, the one that gains most for each of its atoms is named, though another may be more stable. All four functionals put every checked deposition from a halide, a carbonyl or RuO4 too far uphill, by about half of its enthalpy's mean size, so a lack of growth, or etching, may be false even where they agree.", "doubt": "The precursor's carbon has no sink in the model's main runs, so any that stays shuts the face, and limits the growth by assumption. A lack of deposition by the precursor alone, or a window's upper end, is therefore no sign that it's stable. In the other limit, if its carbon can also become graphite with no barrier, which may be too easy, the precursor alone first goes on depositing at 550 °C in rev-vdW-DF2. Only bare C atoms and chains become graphite, so any other fragments can jam the face, and delay that by over 100 K. Near or below the simulated amounts of H*, DFT's layers rebuild the face or react, so their saturation is unsure, and a real face may go on reacting.", "rev-vdW-DF2": {"outcomes": {"50 to 150 °C": "no growth of Al3Ta, with solid C favoured; the co-reactant by itself, from the clean face, goes on depositing its own metal", "175 to 200 °C": "the cycles deposit an excess of the co-reactant's metal, with solid C favoured; the co-reactant by itself, from the clean face, goes on depositing its own metal", "225 °C": "the cycles deposit an excess of the co-reactant's metal, with solid Al2O3 favoured; the co-reactant by itself, from the clean face, goes on depositing its own metal", "250 to 300 °C": "the cycles deposit an excess of the co-reactant's metal, with solid Al4C3 favoured; the co-reactant by itself, from the clean face, goes on depositing its own metal", "325 to 525 °C": "the cycles deposit an excess of the co-reactant's metal; the co-reactant by itself, from the clean face, goes on depositing its own metal", "550 to 650 °C": "the cycles deposit an excess of the co-reactant's metal, off the film's composition; the co-reactant by itself, from the clean face, goes on depositing its own metal"}, "°C": [100, 150, 200, 250, 300, 350, 400], "Ta in a cycle": [0, 0, 0, 0, 0, 0, 0], "Al in a cycle": [0.18, 0.62, 79, 660, 660, 1700, 6300], "Ta from the precursor alone, with no sink for its carbon": [0, 0, 0, 0, 0, 0, 0], "Ta from the precursor alone, if its residues can form solids, and its carbon graphite, with no barrier": [0, 0, 0, 0, 0, 0, 0], "atoms from Al(CH3CH(CH2)CH3)3 alone, in one dose after a long exposure of the clean face": [33, 1100, 17000, 170000, 1000000, 4600000, 7000000], "still_changing_in_the_last_cycle": "100 to 175 and 250 to 400 °C", "C left in broken ligands by its first dose": [0.007, 0.0086, 0.0077, 0.019, 0.21, 1.6, 4.2], "at_150_°C_where_the_cycles_give_no_growth": {"left_on_each_nm2": {"Al*": 17, "TaCp(CO)*": 2.8, "H*": 2.8}}}, "r²SCAN+rVV10": {"outcomes": {"50 °C": "no growth of Al3Ta, with solid C favoured", "75 to 200 °C": "no growth of Al3Ta, with solid C favoured; the co-reactant by itself, from the clean face, goes on depositing its own metal", "225 °C": "the cycles deposit an excess of the co-reactant's metal, with solid C favoured; the co-reactant by itself, from the clean face, goes on depositing its own metal", "250 to 275 °C": "the cycles deposit an excess of the co-reactant's metal, with solid Al2O3 favoured; the co-reactant by itself, from the clean face, goes on depositing its own metal", "300 to 350 °C": "the cycles deposit an excess of the co-reactant's metal, with solid Al4C3 favoured; the co-reactant by itself, from the clean face, goes on depositing its own metal", "375 to 625 °C": "the cycles deposit an excess of the co-reactant's metal; the co-reactant by itself, from the clean face, goes on depositing its own metal", "650 °C": "the cycles deposit an excess of the co-reactant's metal, off the film's composition; the co-reactant by itself, from the clean face, goes on depositing its own metal"}, "°C": [100, 150, 200, 250, 300, 350, 400], "Ta in a cycle": [0, 0, 0, 0, 0, 0, 0], "Al in a cycle": [0, 0.24, 0.46, 32, 690, 610, 2300], "Ta from the precursor alone, with no sink for its carbon": [0, 0, 0, 0, 0, 0, 0], "Ta from the precursor alone, if its residues can form solids, and its carbon graphite, with no barrier": [0, 0, 0, 0, 0, 0, 0], "atoms from Al(CH3CH(CH2)CH3)3 alone, in one dose after a long exposure of the clean face": [5.8, 200, 3700, 39000, 270000, 1400000, 3900000], "still_changing_in_the_last_cycle": "125 to 200 and 250 to 325 °C", "C left in broken ligands by its first dose": [0, 0, 0, 0, 0.0079, 0.048, 0.46], "at_200_°C_where_the_cycles_give_no_growth": {"left_on_each_nm2": {"Al*": 15, "TaCp(CO)*": 2.8, "H*": 1.2}}}, "optB88-vdW": {"outcomes": {"50 to 150 °C": "no growth of Al3Ta, with solid C favoured; the co-reactant by itself, from the clean face, goes on depositing its own metal", "175 to 200 °C": "the cycles deposit an excess of the co-reactant's metal, with solid C favoured; the co-reactant by itself, from the clean face, goes on depositing its own metal", "225 °C": "the cycles deposit an excess of the co-reactant's metal, with solid Al2O3 favoured; the co-reactant by itself, from the clean face, goes on depositing its own metal", "250 to 350 °C": "the cycles deposit an excess of the co-reactant's metal, with solid Al4C3 favoured; the co-reactant by itself, from the clean face, goes on depositing its own metal", "375 to 475 °C": "the cycles deposit an excess of the co-reactant's metal; the co-reactant by itself, from the clean face, goes on depositing its own metal", "500 to 625 °C": "the cycles deposit an excess of the co-reactant's metal, off the film's composition; the co-reactant by itself, from the clean face, goes on depositing its own metal", "650 °C": "the cycles deposit an excess of the co-reactant's metal, off the film's composition; a dose converts or removes nearly all of the main solid within reach, so the amounts may depend on that assumed depth; the co-reactant by itself, from the clean face, goes on depositing its own metal"}, "°C": [100, 150, 200, 250, 300, 350, 400], "Ta in a cycle": [0, 0, 0, 0, 0, 0, 0], "Al in a cycle": [0.25, 0.03, 48, 280, 910, 3800, 13000], "Ta from the precursor alone, with no sink for its carbon": [0, 0, 0, 0, 0, 0, 0], "Ta from the precursor alone, if its residues can form solids, and its carbon graphite, with no barrier": [0, 0, 0, 0, 0, 0, 0], "atoms from Al(CH3CH(CH2)CH3)3 alone, in one dose after a long exposure of the clean face": [34, 1100, 18000, 170000, 1100000, 5500000, 7100000], "still_changing_in_the_last_cycle": "100 to 250 and 400 °C", "C left in broken ligands by its first dose": [0.039, 0.04, 0.023, 0.024, 0.18, 1.6, 4.3], "at_150_°C_where_the_cycles_give_no_growth": {"left_on_each_nm2": {"Al*": 17, "TaCp(CO)*": 2.8, "H*": 0.86}}}, "RPBE": {"outcomes": {"50 to 650 °C": "no growth of Al3Ta"}, "°C": [100, 150, 200, 250, 300, 350, 400], "Ta in a cycle": [0, 0, 0, 0, 0, 0, 0], "Al in a cycle": [0, 0, 0, 0, 0, 0, 0], "Ta from the precursor alone, with no sink for its carbon": [0, 0, 0, 0, 0, 0, 0], "Ta from the precursor alone, if its residues can form solids, and its carbon graphite, with no barrier": [0, 0, 0, 0, 0, 0, 0], "C left in broken ligands by its first dose": [0, 0, 0, 0, 0, 0, 0], "at_400_°C_where_the_cycles_give_no_growth": {"left_on_each_nm2": {"Al*": 0.32}}}, "rev-vdW-DF2, if every adsorbate crowds every other": {"50 to 75 °C": "no growth of Al3Ta, with solid C favoured", "100 to 325 °C": "no growth of Al3Ta, with solid C favoured; the co-reactant by itself, from the clean face, goes on depositing its own metal", "350 to 450 °C": "no growth of Al3Ta, with solid TaC favoured; the co-reactant by itself, from the clean face, goes on depositing its own metal", "475 °C": "no growth of Al3Ta, with solid C favoured; the co-reactant by itself, from the clean face, goes on depositing its own metal", "500 °C": "the cycles deposit an excess of the co-reactant's metal, with solid C favoured; the co-reactant by itself, from the clean face, goes on depositing its own metal", "525 °C": "the cycles deposit an excess of the co-reactant's metal, with solid Al4C3 favoured; the co-reactant by itself, from the clean face, goes on depositing its own metal", "550 to 650 °C": "the cycles deposit an excess of the co-reactant's metal; the co-reactant by itself, from the clean face, goes on depositing its own metal"}}, "one_simulated_cycle": {"about": "Cycle 100 of rev-vdW-DF2's simulation at 400 °C, on each nm². Only the largest amounts are given.", "doses": [{"dose": "TaCp(CO)4", "gases_given_off_less_taken_up": {"H2(g)": 0.11}, "left_after_its_purge": {"Al*": 17, "Ta(Cp)*": 1.9, "Ta(cyclo[CCHCHCHCH])*": 1.0}, "change_in_solids": {"Al(s)": 0.085}}, {"dose": "Al(CH3CH(CH2)CH3)3", "gases_given_off_less_taken_up": {"CH3C(CH2)CH3(g)": 19000, "H2(g)": 9500, "Al(CH3CH(CH2)CH3)3(g)": -6300, "CH3CH(CH3)CH3(g)": 2.5}, "left_after_its_purge": {"Al*": 17, "Ta(Cp)*": 2.1, "Ta(cyclo[CCHCHCHCH])*": 0.78}, "change_in_solids": {"Al(s)": 6300}}]}, "simulated_window_up_to_400_°C": {"rev-vdW-DF2": "none", "r²SCAN+rVV10": "none", "optB88-vdW": "none", "RPBE": "none", "agreement": "No functional has one.", "rev-vdW-DF2, if every adsorbate crowds every other": "none"}}